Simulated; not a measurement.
{"formula": "AgF", "space_group": "Fm-3m", "property": "Bader charges", "method": {"name": "r²SCAN, with Bader's analysis of the density", "program": "our DFT code", "known_error": "In our tests on over 100 crystals, our DFT code's and VASP's mean charges of an element differed by 0.01 e in the median, and by about 0.3 e at most, in perchlorates, where our DFT code's match a calculation with all the electrons."}, "notes": ["A Bader charge is not an oxidation state: in a salt it's usually smaller, and in an alloy it also counts how the atoms share the space.", "Our own script averages the atoms' charges, and gives any maximum of the density on a bond between two like atoms of a non-metal or metalloid to those atoms.", "Electrons between the atoms, as in an electride, count as an atom's unless the density has a maximum there.", "The remaining notes are on the crystal's structure and ground state.", "A real form can lie above another if it is made at high pressure or temperature. DFT can also misrank two forms, as r²SCAN puts rutile above anatase, and hcp Co above bcc.", "r²SCAN puts Cu's and Ag's filled d levels too high, so such a compound's gap is typically 1 to 2 eV too narrow, and can close."], "structure": {"cell": {"a": 4.921}, "sites": [["Ag", "4a", 0, 0, 0], ["F", "4b", 0.5, 0.5, 0.5]], "relaxed_in": "r²SCAN", "starting_structure": "a measured one from the Crystallography Open Database"}, "values": {"mean_charges_e": {"Ag": 0.75, "F": -0.75}, "mean_basin_volumes_Å3": {"Ag": 18.0, "F": 11.8}}, "ground_state": {"method": "r²SCAN", "program": "our DFT code", "energy_above_hull_meV_per_atom": 20, "magnetic_order": "none"}, "notes_on_the_results": {"notes": ["The remaining notes are on the crystal's structure and ground state.", "The crystal lies 20 meV per atom above another structure of this formula, one from our own calculations in space group P6_3/mmc."]}, "run_times": {"this_property": ["Our DFT code, r²SCAN single point with Bader charges (2 atoms, 19×19×19 k-mesh): 3 s on 4 vCPUs (AMD EPYC)."]}}